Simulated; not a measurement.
{"formula": "Cs3Bi2I6Cl3", "space_group": "P-3m1", "property": "the band gap in LAK, TASK, mTASK or HLE17, semilocal stand-ins for a hybrid", "method": {"name": "a meta-GGA made for gaps, starting from the crystal as relaxed in r²SCAN+rVV10", "program": "VASP 6.6.1", "settings": {"functional": "TASK"}, "run_in": "TASK", "in_general": "Each meta-GGA is self-consistent on the ground state's structure and magnetic order, without spin–orbit coupling. Against measured gaps, our mean signed errors for s–p semiconductors and for insulators over 4.5 eV were: TASK +0.1 and −0.5 eV, mTASK +0.4 and +0.5, LAK −0.2 and −2.4, HLE17 −0.3 and −1.7, and r²SCAN −0.6 and −2.5. All were low for oxides with empty d shells, and TASK averaged −0.7 in oxides and fluorides. VASP gives the levels, and our own scripts find the band edges. Any check in GPAW calls Libxc through a wrapper of our own for LAK and HLE17, and makes some of its PAW files afresh.", "caveats": ["With Tl, Pb or Bi, TASK's gaps lay 0.9 eV over the measured ones on average in our 15 tests, partly for want of spin–orbit coupling."]}, "notes": ["With Tl, Pb or Bi, TASK's gaps lay 0.9 eV over the measured ones on average in our 15 tests, partly for want of spin–orbit coupling."], "structure": {"cell": {"a": 8.231, "c": 9.941}, "sites": [["Cs", "1a", 0, 0, 0], ["Cs", "2d", "1/3", "2/3", 0.3148], ["Bi", "2d", "1/3", "2/3", 0.8353], ["I", "6i", 0.163, 0.837, 0.67], ["Cl", "3e", 0.5, 0, 0]], "relaxed_in": "r²SCAN+rVV10", "starting_structure": "a calculated one, made by putting other elements into a structure from the Materials Project or the Crystallography Open Database and relaxing it with the learned potential PET-OMat"}, "values": {"band_gap_in_TASK_in_eV": 3.0, "excess_of_the_least_direct_gap_over_the_band_gap_in_TASK_in_eV": 0.02}, "notes_on_the_results": {"notes": ["Band gap in TASK, by VASP, on the structure that r²SCAN+rVV10 gave: 3.00 eV, indirect, from a point near k = (0.13, 0, 0) to Γ. At their nearest, the two edges' k-points lie 0.12 Å⁻¹ apart. The least direct gap is 3.02 eV, at Γ. Here k is in the reciprocal axes of the conventional cell.", "Band gap in r²SCAN+rVV10 itself, by our DFT code in the ground state: 2.26 eV, indirect, from a point near k = (0.12, 0.08, 0) to Γ."]}, "run_times": {"this_calculation": ["VASP, TASK ground state and band-edge search (14 atoms, 18 k-points): 5.3 min on 16 vCPUs (AMD EPYC)."]}}